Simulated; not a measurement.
{"formula": "Ca2Mg", "space_group": "P4/mmm", "property": "Bader charges", "method": {"name": "r²SCAN, with Bader's analysis of the density", "program": "our DFT code", "known_error": "In our tests on over 100 crystals, our DFT code's and VASP's mean charges of an element differed by 0.01 e in the median, and by about 0.3 e at most, in perchlorates, where our DFT code's match a calculation with all the electrons."}, "notes": ["Sites are numbered by element in the order of the structure's list, and are given only where an element's atoms differ by 0.05 e or more.", "A Bader charge is not an oxidation state: in a salt it's usually smaller, and in an alloy it also counts how the atoms share the space.", "Our own script averages the atoms' charges, and gives any maximum of the density on a bond between two like atoms of a non-metal or metalloid to those atoms.", "Electrons between the atoms, as in an electride, count as an atom's unless the density has a maximum there."], "structure": {"cell": {"a": 3.979, "c": 13.387}, "sites": [["Ca", "1a", 0, 0, 0], ["Ca", "1d", 0.5, 0.5, 0.5], ["Ca", "2g", 0, 0, 0.295], ["Mg", "2h", 0.5, 0.5, 0.1481]], "relaxed_in": "r²SCAN", "starting_structure": "a calculated one from the Alexandria database"}, "values": {"mean_charges_e": {"Ca": 0.81, "Mg": -1.63}, "charges_of_unlike_sites_e": {"Ca1": 1.2, "Ca2": -0.04, "Ca3": 1.05}, "mean_basin_volumes_Å3": {"Ca": 26.9, "Mg": 52.2}}, "ground_state": {"method": "r²SCAN", "program": "our DFT code", "energy_above_hull_meV_per_atom": 13, "magnetic_order": "none"}, "run_times": {"this_property": ["Our DFT code, r²SCAN single point with Bader charges (6 atoms, 486 k-points): 20 s on 4 vCPUs (Intel Xeon)."]}}